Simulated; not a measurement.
{"what": "The passage of one F atom through graphene with a divacancy whose 4 rim atoms are replaced by N.", "series": ["Non-metal atoms through graphene with a divacancy whose 4 rim atoms are replaced by N (the atom changes)", "F atoms through openings in graphene (the opening changes)"], "method": "Plane-wave PAW DFT in VASP 6.6.1, with Gaussian smearing of 0.05 eV, and a correction of the energy for the cell's dipole. Structures, and every value that names no other method, are from r²SCAN+rVV10 on a shifted 2×2 k-mesh, at its own lattice constant. Structures, paths and vibrations are on quicker settings (450 eV, coarser grids and softer datasets), and the values under energies are single points at 500 eV. At each minimum and top the next lower total moment was tried too. So was the next higher, if the free guest and the empty sheet have that much, if moments were opposed, or if the gap for turning a spin was under 1.2 eV. Where a low-lying state had two or more unpaired electrons on separate atoms, one start with those opposed was tried as well. The values of HSE06+D3(BJ), rev-vdW-DF2, RPBE+D3(0) are single points at those structures, from r²SCAN+rVV10's lowest spin state and any of another total within 0.4 eV, and not their own minima or saddles. D3 is added by the library dftd3, with no three-body term. Each value under energies includes the change that r²SCAN+rVV10 gave on a shifted 4×4 k-mesh. The periodic cell is neutral, with one guest, and the sheet free-standing, with no substrate or field. Spin is collinear, with no spin–orbit coupling. Energies are static, with no zero-point or thermal terms, except where they say so.", "search": "The learned potential PET-MAD-S 1.6 proposed the structures: it dropped the atom on up to ten spots of each face (or of one, where they're alike) and put it at 16 random places in the sheet, all within 2.5 Å of the defect's middle, and relaxed 3 ways through, of which 1 had its minima relaxed in DFT. The minima and tops given here were then relaxed in r²SCAN+rVV10, with every atom free and the cell fixed, by our own optimiser. A hop's images were roughly relaxed across it, each with a spring to its proposed place, and its saddle was then converged with no spring. A saddle's order was tested only in the guest's own vibrations. The atom was also dropped into the widest channel in r²SCAN+rVV10 itself, and straight over the potential's best landing if that lay within the sheet and no other drop had reached it. The potential disfavours an unbonded atom, so DFT also tried it in the widest straight channel, which promised no lower way. The path is the lowest over all those hops, which may be joined through copies by symmetry. Hops that looked far lower than the highest weren't climbed. No path was tried on which the atom stays behind in place of one of the sheet's, or carries one away, so a lower route may exist.", "lab_check": "This kind missed its only measured barrier: r²SCAN+rVV10 gives 4.2 eV for H through flat graphene, four times the 1.0 eV that one lab infers for it (Sun et al., arXiv:1912.09220), perhaps of another process. H's binding to graphene is within 3% of a value inferred from its lifetime on graphite, and Si's bond in graphene's vacancy within 4% of its imaged length. Six of seven observed sites or moments are right. The exception is H on h-BN, which is seen on B in a thin film, and here rests unbonded. Nothing is checked for the chalcogenides, or for a barrier at a defect.", "known_errors": "The search can miss a lower path or minimum. Two random cases that were searched again, harder and from another seed, gave the same within 1 meV, which is too few to say how often. The cell's size is still untested for atoms. The other functionals are at the main one's lattice constant, so part of their spread is strain. In graphene and h-BN, RPBE gains about 0.8 eV for each Å by which the sheet's bonds lengthen in all, which can be most of a low barrier, and rev-vdW-DF2 a third of that. ", "definitions": "A minimum counts if the guest has pulled none of the sheet's atoms from its place and lies within 3.3 Å of the defect's axis, or else only where no other was found. A landing is the lowest such one that an atom dropped from that side relaxed into, which can lie within the sheet, or any lower one on the paths at over 0.5 Å from the middle on that side, if the way from there has the same top. A barrier is the path's top over that landing, so it leaves out the energy to get away again afterwards. The binding energy is the free atom's and the empty sheet's, less that of the deepest minimum that counts, which needn't lie on the path. A height is over the sheet's middle plane, as that lies about the atom. ", "empty_sheet": {"cell": "C66N4", "lattice_constant_A": 2.456, "faces_are_alike": true, "widest_straight_channel_radius_to_the_nuclei_A": 1.91, "buckling_A": 0.31, "cell_moment_muB": 0, "about": "It was relaxed from the lowest form that an earlier search, in our DFT code, had found from starts near the plain cut. One whose atoms have hopped to other sites could be lower.", "largest_move_as_the_opening_relaxed_A": 0.17}, "free_atom_moment_muB": {"r²SCAN+rVV10": 1.0, "HSE06+D3(BJ)": 1.0, "rev-vdW-DF2": 1.0, "RPBE+D3(0)": 1.0}, "outcome": "In r²SCAN+rVV10 the top lies 0.4 eV over the free atom, so a landed atom leaves the sheet more easily than it passes, unless leaving has as high a barrier, which wasn't calculated.", "energies": {"barrier_from_above_eV": {"r²SCAN+rVV10": 2.06, "HSE06+D3(BJ)": 2.02, "rev-vdW-DF2": 2.07, "RPBE+D3(0)": 2.25}, "binding_energy_eV": {"r²SCAN+rVV10": 1.71, "HSE06+D3(BJ)": 1.43, "rev-vdW-DF2": 2.05, "RPBE+D3(0)": 1.75}, "top_over_the_free_atom_eV": {"r²SCAN+rVV10": 0.35, "HSE06+D3(BJ)": 0.59, "rev-vdW-DF2": 0.02, "RPBE+D3(0)": 0.5}, "deepest_minimum_over_half_a_molecule_of_F₂_eV": {"r²SCAN+rVV10": -0.87, "HSE06+D3(BJ)": -0.68, "rev-vdW-DF2": -0.88, "RPBE+D3(0)": -0.77}, "top_over_half_a_molecule_of_F₂_eV": {"r²SCAN+rVV10": 1.19, "HSE06+D3(BJ)": 1.34, "rev-vdW-DF2": 1.2, "RPBE+D3(0)": 1.48}, "deepest_minimum_over_an_adatom_on_the_perfect_sheet_eV": {"r²SCAN+rVV10": -0.2, "HSE06+D3(BJ)": -0.19, "rev-vdW-DF2": -0.16, "RPBE+D3(0)": -0.21}, "top_over_an_adatom_on_the_perfect_sheet_eV": {"r²SCAN+rVV10": 1.86, "HSE06+D3(BJ)": 1.83, "rev-vdW-DF2": 1.91, "RPBE+D3(0)": 2.03}}, "agreement": {"barrier_from_above": "The 4 functionals span 0.23 eV (11% of r²SCAN+rVV10's value), and agree on the sign.", "binding_energy": "The 4 functionals span 0.62 eV (36% of r²SCAN+rVV10's value), and agree on the sign.", "top_over_the_free_atom": "The 4 functionals span 0.57 eV (163% of r²SCAN+rVV10's value), and agree on the sign."}, "the_guest's_vibrations_per_cm": {"about": "Harmonic, and negative where imaginary. The sheet is held still, so the top's lowest, which is taken as the one along the path, can be real. Those under about 100, or 200 for H, are within the noise.", "at_the_landing_from_above": [239, 259, 525], "at_the_top": [-161, 430, 758]}, "what_zero_point_energy_would_add_to_the_barrier_eV": 0.01, "rates": {"about": "Passages a second of an atom at the upper landing, by harmonic transition-state theory with no tunnelling: the prefactor times exp(−barrier/kT). The prefactor has only the guest's own vibrations and zero-point energy, with the sheet held still and soft or imaginary modes taken as at least 50 cm⁻¹, so it's rough, by a factor of ten or more. It leaves out getting away on the far side, and the atom's leaving, pairing or etching the sheet by easier ways.", "at_25_C": {"log10_of_the_prefactor_per_s": 12.3, "log10_of_the_rate_per_s": {"r²SCAN+rVV10": -22.5, "HSE06+D3(BJ)": -21.8, "rev-vdW-DF2": -22.6, "RPBE+D3(0)": -25.7}, "spread_in_decades": 3.9}, "at_400_C": {"log10_of_the_prefactor_per_s": 12.4, "log10_of_the_rate_per_s": {"r²SCAN+rVV10": -3.0, "HSE06+D3(BJ)": -2.7, "rev-vdW-DF2": -3.1, "RPBE+D3(0)": -4.4}, "spread_in_decades": 1.7}}, "landing_from_above": {"height_A": 1.74, "nearest_neighbours_A": {"C": [1.47]}, "moment_in_the_guest's_paw_sphere_muB": 0.05, "guest_bader_charge_e": -0.59, "largest_move_of_a_sheet_atom_A": 0.79, "cell_moment_muB": {"r²SCAN+rVV10": 1.0, "HSE06+D3(BJ)": 1.0, "rev-vdW-DF2": 0.9, "RPBE+D3(0)": 0.96}, "about_the_moments": "On the finer k-mesh r²SCAN+rVV10 gives the cell 0.78 μB, so these moments come partly from the coarser one."}, "top_of_the_path": {"height_A": 0.26, "nearest_neighbours_A": {"N": [1.35]}, "moment_in_the_guest's_paw_sphere_muB": 0.02, "guest_bader_charge_e": -0.29, "largest_move_of_a_sheet_atom_A": 0.59, "cell_moment_muB": {"r²SCAN+rVV10": 1.0, "HSE06+D3(BJ)": 1.0, "rev-vdW-DF2": 0.82, "RPBE+D3(0)": 0.91}, "energy_of_deforming_the_sheet_alone_eV": 0.94}, "held_in_the_widest_channel": {"about": "In r²SCAN+rVV10 on the quicker settings, with the atom held at the height at which that is narrowest, and all else roughly relaxed on a spring. It needn't be a minimum or a saddle.", "over_the_free_atom_eV": 1.12}, "path": {"about": "From above to below, in r²SCAN+rVV10 on the quicker settings and the coarser mesh. Energies count from the landing from above, and the images' include the smearing's entropy. Images are only roughly relaxed, on springs, and can lie a few per cent over a saddle. Of two humps in a hop that mirror each other only one was climbed.", "steps": [{"minimum_eV": 0.0, "height_A": 1.74, "nearest_neighbours_A": {"C": [1.47]}}, {"hop": "climbed", "top_eV": 0.76, "images_height_A": [1.74, 1.75, 2.12, 2.01, 1.82], "images_eV": [0.0, 0.15, 0.76, 0.64, 0.56], "images_cell_moment_muB": [1.0, 0.0, 1.0, 1.0, 1.0]}, {"minimum_eV": 0.56, "height_A": 1.82, "nearest_neighbours_A": {"N": [1.89]}}, {"hop": "climbed", "top_eV": 2.09, "images_height_A": [1.82, 1.36, 0.86, 0.33, 0.26, -0.66, -1.13, -1.61, -1.69, -1.82, -1.52, -1.15, -0.69, -0.26, 0.33, 0.88, 1.33, 0.72, 0.26, -0.35, -0.86, -1.37, -1.82], "images_eV": [0.56, 0.77, 1.13, 1.87, 2.09, 1.39, 0.82, 0.6, 0.7, 0.57, 0.64, 0.81, 1.44, 2.09, 1.76, 1.11, 0.79, 1.48, 2.09, 1.75, 1.12, 0.77, 0.56], "images_cell_moment_muB": [1.0, 1.0, 1.0, 1.0, 1.0, 1.0, 1.0, 1.0, 1.0, 1.0, 1.0, 1.0, 1.0, 1.0, 1.0, 1.0, 1.0, 1.0, 1.0, 1.0, 1.0, 1.0, 1.0], "its_dips_relaxed": [{"minimum_eV": 0.56, "height_A": -1.83, "nearest_neighbours_A": {"N": [1.89]}}, {"minimum_eV": 0.56, "height_A": -1.83, "nearest_neighbours_A": {"N": [1.89]}}]}, {"minimum_eV": 0.56, "height_A": -1.82, "nearest_neighbours_A": {"N": [1.89]}}, {"hop": "it gave no reliable top, but its images lie well under the highest hop's", "highest_image_eV": 0.75}, {"minimum_eV": 0.0, "height_A": -1.74, "nearest_neighbours_A": {"C": [1.47]}}], "crosses_this_far_from_the_axis_A": 0.7}, "structures": {"about": "Cartesian positions in Å, from r²SCAN+rVV10, of the guest and then of 24 of the sheet's atoms about its way.", "cell": [[14.737, 0.0, 0.0], [-7.368, 12.762, 0.0], [0.0, 0.0, 14.0]], "empty": ["C -1.75 2.47 -0.07", "N -0.57 1.83 -0.16", "C -1.82 3.90 -0.04", "N 0.57 -1.83 0.15", "C 1.75 -2.47 0.07", "N 1.87 0.42 -0.16", "C 3.02 -0.28 -0.07", "C 0.58 2.49 -0.13", "C 1.87 1.75 -0.13", "C -0.60 4.62 -0.05", "C 0.62 3.92 -0.06", "C 2.99 -1.72 0.00", "C 4.29 0.38 -0.04", "C 3.08 2.50 -0.06", "C -4.29 -0.38 0.04", "C -4.31 -1.79 0.05", "C -3.08 -2.50 0.06", "C -3.02 0.28 0.07", "N -1.87 -0.42 0.15", "C -4.23 2.44 0.00", "C -2.99 1.73 0.00", "C -0.62 -3.92 0.06", "C -1.87 -1.75 0.13", "C -0.58 -2.49 0.13"], "landing_from_above": ["F 0.69 2.55 2.14", "C -1.74 2.45 0.17", "N -0.63 1.80 0.44", "C -1.82 3.90 0.12", "N 0.58 -1.82 -0.23", "C 1.75 -2.47 -0.11", "N 1.87 0.42 0.29", "C 3.02 -0.28 0.10", "C 0.59 2.50 0.67", "C 1.88 1.73 0.30", "C -0.60 4.63 0.15", "C 0.62 3.94 0.26", "C 2.99 -1.72 -0.02", "C 4.28 0.37 0.05", "C 3.08 2.49 0.15", "C -4.29 -0.38 -0.11", "C -4.30 -1.79 -0.12", "C -3.07 -2.49 -0.13", "C -3.02 0.28 -0.13", "N -1.86 -0.41 -0.25", "C -4.23 2.44 -0.01", "C -3.00 1.72 0.00", "C -0.62 -3.91 -0.12", "C -1.86 -1.74 -0.21", "C -0.57 -2.48 -0.21"], "top_of_the_path": ["F -0.30 0.68 0.31", "C -1.79 2.47 0.06", "N -0.53 1.94 -0.13", "C -1.82 3.89 -0.05", "N 0.56 -1.82 0.37", "C 1.74 -2.46 0.15", "N 1.91 0.42 -0.38", "C 3.04 -0.28 -0.19", "C 0.68 2.54 -0.29", "C 1.91 1.76 -0.33", "C -0.60 4.62 -0.18", "C 0.65 3.94 -0.28", "C 2.98 -1.72 -0.03", "C 4.30 0.38 -0.14", "C 3.11 2.51 -0.25", "C -4.32 -0.39 0.20", "C -4.33 -1.81 0.14", "C -3.10 -2.52 0.19", "C -3.07 0.24 0.41", "N -2.01 -0.51 0.72", "C -4.23 2.44 0.17", "C -2.99 1.71 0.26", "C -0.63 -3.91 0.20", "C -1.92 -1.80 0.46", "C -0.60 -2.50 0.38"]}, "run_times": ["r²SCAN+rVV10 relaxations of the perfect sheet's unit in VASP, at eight lattice constants (2 atoms): 292 s on 8 vCPUs (AMD EPYC).", "r²SCAN+rVV10 relaxation in VASP, with any trials of other spin states, 9 runs (70 to 71 atoms): 997 to 6,278 s each on 16 vCPUs (AMD EPYC, Intel Xeon).", "a search for resting places and paths, by the learned potential PET-MAD-S 1.6 (71 atoms): 670 s on 8 vCPUs (AMD EPYC).", "r²SCAN+rVV10 relaxation of one image across its path, in VASP, 36 runs (71 atoms): 1,117 to 8,399 s each on 16 vCPUs (AMD EPYC, Intel Xeon).", "r²SCAN+rVV10 search for a saddle in VASP, with the guest's vibrations and any trials of other spin states there, 4 runs (71 atoms): 3,661 to 7,666 s each on 16 vCPUs (AMD EPYC, Intel Xeon).", "r²SCAN+rVV10 search for a saddle in VASP, which didn't settle (71 atoms): 26,030 s on 16 vCPUs (AMD EPYC).", "single points in VASP, with any trials of other spin states, by r²SCAN+rVV10, rev-vdW-DF2, RPBE+D3(0), 3 runs (70 to 71 atoms): 3,658 to 9,962 s each on 16 vCPUs (AMD EPYC, Intel Xeon).", "single points in VASP, with any trials of other spin states, by r²SCAN+rVV10, HSE06+D3(BJ), 3 runs (70 to 71 atoms): 1,982 to 4,574 s each on 32 vCPUs (AMD EPYC).", "single points in VASP, with any trials of other spin states, by r²SCAN+rVV10 (70 atoms): 1,788 s on 16 vCPUs (Intel Xeon).", "the guest's vibrations by finite differences, in r²SCAN+rVV10, in VASP (71 atoms): 2,993 s on 16 vCPUs (AMD EPYC).", "single points in VASP, with any trials of other spin states, by r²SCAN+rVV10, rev-vdW-DF2, RPBE+D3(0), 2 runs (1 to 2 atoms): 195 to 366 s each on 8 vCPUs (AMD EPYC).", "single points in VASP, with any trials of other spin states, by r²SCAN+rVV10, HSE06+D3(BJ), 2 runs (1 to 2 atoms): 161 to 342 s each on 8 vCPUs (AMD EPYC).", "single points in VASP, with any trials of other spin states, by r²SCAN+rVV10 (1 atoms): 207 s on 8 vCPUs (AMD EPYC).", "r²SCAN+rVV10 relaxation in VASP, with any trials of other spin states (2 atoms): 161 s on 8 vCPUs (Intel Xeon)."]}